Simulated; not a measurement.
{"formula": "MgBi", "space_group": "P2_12_12_1", "property": "relaxed structure and formation energy", "method": {"name": "r²SCAN+rVV10", "program": "dft"}, "notes": ["The hull is built from a list of measured and predicted phases of these elements, in the same method. Most of those were relaxed by a learned potential and then loosely by DFT, which in a few left the potential's cell as it was.", "Without spin–orbit coupling, which lowers free atoms of Tl, Pb, Bi and Po, the cohesive energy is too high.", "A label such as Mg1 counts that element's sites, in the structure's order.", "The formation energy is relative to hcp Mg and rhombohedral Bi.", "Without spin–orbit coupling, the gap in r²SCAN+rVV10 of a compound of Pb, Bi or Po can be far wider than the real one, as it is in PbTe and Bi₂Te₃.", "With spin–orbit coupling a gap in r²SCAN+rVV10 is usually too narrow, so it needn't be nearer the real one than the gap without."], "caution": "Some of these results are doubtful; see the notes after them.", "values": {"formation_energy_eV_per_atom": -0.188, "energy_above_hull_meV_per_atom": 71, "cohesive_energy_eV_per_atom": 2.37, "band_gap_eV": 0.26, "gap_is_direct": true, "least_direct_gap_eV": 0.26, "density_g_per_cm3": 6.52, "volume_Å3_per_atom": 29.72, "magnetic_order": "none", "formation_energy_with_spin_orbit_eV_per_atom": -0.164, "band_gap_with_spin_orbit_eV": 0.0, "states_at_fermi_level_with_spin_orbit_per_eV_per_atom": null, "dimensions_of_bonding": 3, "is_polar": false, "nearest_neighbours_Å": {"Mg–Bi": 2.92}, "neighbours": {"Mg1": "4 Bi at 2.92 to 3.06 Å and 4 Mg (2 at 3.29, 1 at 3.37 and 1 at 3.41 Å)", "Mg2": "5 Bi at 2.93 to 3.13 Å and 2 Mg at 3.37 and 3.41 Å", "Bi1": "5 Mg at 2.92 to 3.06 Å and 1 Bi at 3.23 Å", "Bi2": "4 Mg (2 at 2.93, 1 at 2.94 and 1 at 3.13 Å) and 1 Bi at 3.23 Å"}, "lowest_mixture_of_other_formulas": [{"formula": "Mg3Bi2", "space_group": "P-3m1", "share_of_atoms": 0.833, "formation_energy_eV_per_atom": -0.31, "structure_is_from": "the Materials Project"}, {"formula": "Bi", "share_of_atoms": 0.167}], "energy_above_that_mixture_meV_per_atom": 71}, "structure": {"cell": {"a": 5.027, "b": 8.038, "c": 11.766}, "sites": [["Mg", "4a", 0.0637, 0.1554, 0.0632], ["Mg", "4a", 0.1483, 0.2812, 0.3336], ["Bi", "4a", 0.08, 0.5146, 0.0105], ["Bi", "4a", 0.1726, 0.0391, 0.7413]], "relaxed_in": "r²SCAN+rVV10", "before_relaxation": {"source": "a calculated one from the Alexandria database", "space_group": "P2_12_12_1", "cell": {"a": 5.129, "b": 8.132, "c": 11.807}, "sites": [["Mg", "4a", 0.0738, 0.1549, 0.0579], ["Mg", "4a", 0.1365, 0.2871, 0.3274], ["Bi", "4a", 0.0891, 0.5187, 0.0124], ["Bi", "4a", 0.1605, 0.0348, 0.7427]]}}, "notes_on_the_results": {"notes": ["DFT reaches this structure both by itself and after a learned potential has taken the relaxation's first steps. No distortion of lower symmetry was looked for, except any that an order of spins or orbitals brings, so the crystal may be unstable against one.", "The values with spin–orbit coupling rest on a further run, with no atom moved. All the others leave it out. In our tests on four compounds of Pb, formation energies lay 0.12 eV per atom below measured enthalpies on average without the coupling, and 0.03 below with it. Its states at the Fermi level have no value with spin–orbit coupling, since the mesh of k-points doesn't resolve so few.", "With a gap as narrow as this crystal's, r²SCAN+rVV10 can put the wrong valley lowest, as it does in Ge.", "Learned potentials relaxed some other structures of this formula and put them higher, and DFT didn't calculate them, so one may still be lower.", "No moments survive from a start with parallel spins.", "The band gap is direct, at a point near k = (0.14, 0, 0). The valence bands are as high at the zone-boundary point k = (0, 0, 0.5), to within 0.01 eV. Here k is in the reciprocal axes of the conventional cell.", "With spin–orbit coupling it has no gap, as the valence and conduction bands overlap by at least 0.02 eV."], "on_the_method": {"known_error": "On compounds with a large volume per atom in our tests, it missed measured formation enthalpies by 0.06 eV per atom and volumes by 1.7% on average. Its competing phases and elements may have used any of our builds. Put on one zero, their energies agreed within 0.13 meV per atom in nine of ten, but about one magnetic run in fifty ended in another state."}}, "run_times": {"relaxation_and_ground_state": ["The learned potential PET-MAD, first guess at the structure, which DFT may not use (16 atoms): 15 s on 4 vCPUs (AMD EPYC).", "r²SCAN+rVV10 single point, 3 runs (16 atoms): from 28 s (45 k-points) to 66 s (24 k-points, spin-polarised) on 4 vCPUs (Intel Xeon), summing to 2.6 min.", "r²SCAN+rVV10 single point (16 atoms, 96 k-points): 15 s on 16 vCPUs (Intel Xeon).", "r²SCAN+rVV10 relaxation, 2 runs (16 atoms): 13 s (24 k-points, 6 steps) and 41 s (36 k-points, 11 steps) on 16 vCPUs (Intel Xeon).", "r²SCAN+rVV10 single point with band energies, 4 runs (16 atoms, 48 k-points): from 10 s (bands at 39 k-points) to 44 s (bands at 85 k-points) on 16 vCPUs, summing to 91 s.", "r²SCAN+rVV10+SOC single point with band energies, 2 runs (16 atoms, 45 k-points): 44 s (bands at 14 k-points) and 88 s (with a search for the band edges over many further k-points) on 16 vCPUs (Intel Xeon).", "r²SCAN+rVV10+SOC single point with density of states (16 atoms, 54 k-points, 432-point k-mesh for the density of states): 10 min on 16 vCPUs (Intel Xeon).", "Together these used 4.2 vCPU-hours."]}}